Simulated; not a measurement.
{"formula": "Ru3Al2Si3", "space_group": "P-1", "property": "point defect", "of": {"defect": "interstitial Al"}, "method": {"name": "HSE06 supercell at one k-point, with the atoms held where r²SCAN left them after a search in PBEsol, and corrected for its size", "program": "VASP 6.6.1, with our DFT code for the band gap and the permittivities, and pydefect 0.10.1 for the correction"}, "notes": ["Charges from +3 to +1 were calculated, in a supercell of 80 atoms whose images lie 10.5 Å apart. There, at one mean-value k-point, away from Γ, VASP relaxed nine defect structures with PBEsol, and then, with r²SCAN, the best at each charge that the defect held. A relaxation stops, often at its first step in the second functional, once it is predicted to gain under 4 meV more in the first or 8 meV in the second, and that gain is counted. One that runs out of steps may have up to 50 meV left. The size correction (after Kumagai and Oba) uses a static permittivity of 35 to 43 by axis, from our DFT code's perturbation theory with r²SCAN. That functional gives this crystal a direct gap of only 0.19 eV, so the permittivity is a rough one, from a coarse k-mesh that avoids the points of high symmetry.", "The remaining notes are on the crystal's structure and ground state.", "In an intermetallic compound, boride, carbide or silicide of a transition metal, the gap in r²SCAN can be too wide as well as too narrow."], "caution": "Some of these results are doubtful; see the notes after them.", "structure": {"cell": {"a": 4.756, "b": 6.635, "c": 7.817, "alpha": 102.7, "beta": 106.35, "gamma": 100.59}, "sites": [["Ru", "2i", 0.0399, 0.2886, 0.4217], ["Ru", "2i", 0.1372, 0.32, 0.0571], ["Ru", "2i", 0.3683, 0.0269, 0.2343], ["Al", "2i", 0.048, 0.643, 0.2681], ["Al", "2i", 0.4219, 0.6749, 0.0592], ["Si", "2i", 0.1891, 0.9771, 0.8884], ["Si", "2i", 0.2657, 0.0253, 0.5227], ["Si", "2i", 0.4589, 0.5848, 0.6484]], "relaxed_in": "r²SCAN", "starting_structure": "a guess, made by putting other elements into another crystal's structure, and relaxing or resizing it with learned potentials"}, "values": {"host_band_gap_eV": 0.6, "stable_charges": null, "transition_levels": [{"charges": "+3/+1", "above_valence_band_eV": 0.31, "below_conduction_band_eV": 0.29}, {"charges": "+1/0", "above_valence_band_eV": null, "below_conduction_band_eV": null}]}, "ground_state": {"method": "r²SCAN", "program": "our DFT code", "energy_above_hull_meV_per_atom": 0, "magnetic_order": "none"}, "notes_on_the_results": {"notes": ["VASP then ran HSE06 on three of the defect's structures and on the perfect cell, with the atoms held. Those are the states that were stable in r²SCAN or might become so, and the hybrid hasn't tested any other charge. The valence-band top is the perfect cell's highest level, moved by r²SCAN's step from its k-point to the true top, and the gap of 0.6 eV is HSE06's by our DFT code.", "The study in r²SCAN has these doubts. No charge more negative than +1 was calculated. The defect may rearrange again to take more carriers, so which of those are stable isn't known. The hybrid ran only on its structures, so a level beside a charge of 0 isn't settled here either.", "As the Fermi level rises through the gap, the defect's charge seems to go from +3 to +1, then 0. (+3/+1) lies 0.31 eV above the valence-band top and 0.29 eV below the conduction-band bottom. It takes more than one electron at once (negative U), and there the charge +2 lies 0.14 eV higher. (+1/0) is shallow: no supercell had that charge, and a hydrogen-like model with a calculated band mass of 0.42 free-electron masses binds it by under 0.01 eV. No negative state was found to be stable in the gap.", "Counting from the valence-band top, the study from r²SCAN's energies, in the same gap, has (+3/+1) at 0.41 eV; (+1/0) shallow, under 0.01 eV from the conduction-band bottom by a hydrogen-like model. Not all of that study's levels are settled.", "At a charge of +3, it has 6 Ru at 2.40 to 2.90 Å, 3 Al at 2.42 to 2.80 Å and 3 Si at 2.46 to 2.71 Å, and one Al atom has moved 1.4 Å away from it. At a charge of +1, it has 2 Si at 2.48 Å, 5 Ru at 2.50 to 2.72 Å and 1 Al at 2.93 Å, and one Si atom has moved 2.3 Å away from it.", "This method can miss carriers that trap themselves on low-spin Co in its oxides, so it may miss one on Ru here, and a shallow level may in truth be deep. No run was made at a charge of 0, so a deeper state there isn't ruled out. No run was made at a negative charge, since the search stops where PBEsol shows no level of the defect's own for more electrons, so such a state isn't ruled out.", "Only its likeliest places were calculated, so a lower one may have been missed. At a charge of +1 it has pushed one Si so far that it may have taken that atom's site, and left that atom as the interstitial. The two may then cost less apart. Only the nearest neighbours are listed, so longer bonds may be left out."], "on_the_method": {"known_error": "This sort of defect wasn't checked systematically, but donors' levels deeper than 0.1 eV were 0.3 eV from measured ones on average, and anion vacancies' 0.5 eV."}}, "run_times": {"this_property": ["Our DFT code, r²SCAN single point (16 atoms, 45 k-points): 10 s on 4 vCPUs (AMD EPYC).", "Our DFT code, HSE06 single point with band energies, 2 runs (16 atoms, 72 k-points): 4.1 min (bands at 5 k-points) and 4.9 min (bands at 7 k-points) on 16 vCPUs (AMD EPYC).", "Our DFT code, r²SCAN single point with band energies (16 atoms, 96 k-points, bands at 4 k-points): 7 s on 16 vCPUs (AMD EPYC).", "Our DFT code, r²SCAN DFPT permittivity and Born charges with their ground state (16 atoms, 45 k-points): 2.4 min on 16 vCPUs (AMD EPYC).", "Our DFT code, r²SCAN DFPT Γ-point phonons with their ground state (16 atoms, 45 k-points): 44 s on 16 vCPUs (AMD EPYC).", "pydefect, finite-size charge corrections, 15 runs: 2 to 3 s each on 4 vCPUs (AMD EPYC), summing to 41 s.", "Its runs, timed or not, include those on the perfect crystal, and the semilocal search for the defect's structures."]}}